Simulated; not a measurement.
{"formula": "Cs2NaScF6", "space_group": "Fm-3m", "property": "band gap under pressure", "method": {"name": "r²SCAN, from cells of slightly less and more volume with the shape and atoms relaxed, at 0 K", "program": "dft", "known_error": "In our tests of r²SCAN on nine mostly stiff crystals without moments, the gap's dE/d ln V was on average 1.0 eV from the measured one and its dE/dP 7 meV per GPa, though a soft crystal's error per GPa can be many times that."}, "notes": ["The remaining notes are on the crystal's structure and ground state.", "The gap of a halide in r²SCAN is typically 25 to 35% too narrow, by our tests."], "caution": "Some of these results are doubtful; see the notes after them.", "structure": {"cell": {"a": 8.823}, "sites": [["Cs", "8c", 0.25, 0.25, 0.25], ["Na", "4a", 0, 0, 0], ["Sc", "4b", 0.5, 0.5, 0.5], ["F", "24e", 0.2697, 0, 0]], "relaxed_in": "r²SCAN", "starting_structure": "a calculated one from the Materials Project"}, "values": {"gap_slope_with_pressure_meV_per_GPa": 15.5, "gap_slope_with_log_volume_eV": -0.63, "least_direct_gap_slope_with_log_volume_eV": -0.95, "hydrostatic_bulk_modulus_GPa": 40.9}, "ground_state": {"method": "r²SCAN", "program": "dft", "energy_above_hull_meV_per_atom": 0, "band_gap_eV": 7.68, "magnetic_order": "none"}, "notes_on_the_results": {"notes": ["With 2% less and more volume (steps of 0.02 in ln V), and the shape and atoms relaxed, the pressure changes by +0.87 and −0.77 GPa, which is a bulk modulus of 40.9 GPa.", "The r²SCAN gap changes by +10 meV when squeezed and by −16 meV when stretched, so dE/d ln V is −0.63 eV and dE/dP is 15.5 meV per GPa. The two sides differ, so that slope is rough.", "The least direct gap changes by +17 meV when squeezed and by −21 meV when stretched, so its dE/d ln V is −0.95 eV and its dE/dP is 23.3 meV per GPa.", "A slope of under 1 eV in the volume is within the method's error, so even its sign is unsure."]}, "run_times": {"this_property": ["r²SCAN relaxation in a fixed cell, 3 runs (10 atoms, 6×6×6 k-mesh): from 7 s (1 step) to 11 s (3 steps) on 4 vCPUs (AMD EPYC), summing to 29 s.", "r²SCAN single point with band energies, 3 runs (10 atoms, 4×4×4 k-mesh): from 6 s (bands at 25 k-points) to 7 s (bands at 24 k-points) on 4 vCPUs (AMD EPYC), summing to 20 s.", "Together these used 3.3 vCPU-minutes."]}}